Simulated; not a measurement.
{"material": "amorphous In₆₅Sn₃₅ oxide", "family": "amorphous oxide semiconductors", "design": {"base": "In", "second": "Sn", "second_percent": 35, "third": null, "third_percent": 0, "fourth": null, "fourth_percent": 0}, "nominal_atomic_percent": {"In": 24.3, "O": 62.62, "Sn": 13.08}, "method": "One cell of this glass, which learned potentials quenched from the melt and DFT then relaxed. One cell's values scatter about the glass's. Springs kept the hot anions from pairing. So fast a quench leaves more disorder than a real glass has, and the composition may really crystallise or unmix. VASP then calculated the cells in r²SCAN+rVV10 at one k-point, without spin. A cell counts as relaxed if no force is over 0.15 eV/Å. A learned potential proposes how the ions follow a strain or a field, and directions in which it slides are pinned. That can leave one cell's modulus a fifth too high. The moduli are Voigt's averages, an upper bound. Neighbours are counted within 1.32 times the cation's usual distance to its three nearest anions, and their means are over the cations. The mean bond length averages each kind of bond's median. The formation energy is from the elements' crystals and molecules, whose runs had their own cutoff and k-meshes, with no correction. The electrons' responses are plain r²SCAN's. ε∞ is from our DFT code, by perturbation theory on a 3×3×3 mesh, with the cells as VASP had relaxed them. The ions' part of κ is VASP's, with Born charges from a finite field at one k-point. The spectrum is VASP's, of independent electrons on a 3×3×3 mesh, with the empty bands raised by HSE06's shift. Tauc's line is fitted where α is 30,000 to 200,000 per cm, and no gap is given where it ends well below the cells' lowest transitions. The index is at 633 nm, from our DFT code's ε∞, with that spectrum's dispersion.", "check_against_measurements": {"summary": "Against measurements on dense films and bulk glasses of oxides and oxynitrides, this method's mean error, and its root-mean-square error in a change, were: density 1% low and 5% (45 cases); Young's modulus 18% low and 21% (29 cases); index 1% high and 3% (34 cases); dielectric constant κ 3% low and 37% (76 cases); Tauc gap 13% low and 23% (31 cases, and 1 with no value). Over amorphous materials of all sorts, they were 1% high and 2% for 50 bond lengths, and 1% high and 13% for 53 coordination numbers. No formation energy or thermal conductivity was compared. Those cases had ε∞ from VASP's finite field at one k-point, so the index and κ with our DFT code's ε∞ haven't been compared with measurements.", "properties": {"density": {"bar": "met", "least_change_taken_as_resolved": "12%"}, "Young's modulus": {"bar": "missed, with an error in a change of 21% (23% among films), against a bar of 11% and 64% for predicting no change", "least_change_taken_as_resolved": "26%"}, "refractive index": {"bar": "missed, with an error in a change of 4.1% among films, against a bar of 3.5% and 19% for predicting no change", "least_change_taken_as_resolved": "7%"}, "dielectric constant κ": {"bar": "missed, with an error in a change of 37% (45% among films), against a bar of 15% and 90% for predicting no change", "least_change_taken_as_resolved": "57%"}, "mean bond length": {"bar": "missed, with an error in a change of 2.7% among films, against a bar of 2% and 22% for predicting no change", "least_change_taken_as_resolved": "4%"}, "mean coordination number": {"bar": "missed, with an error in a change of 13% (15% among films), against a bar of 10% and 69% for predicting no change", "least_change_taken_as_resolved": "17%"}}}, "atoms_in_the_cell": {"In": 24, "O": 62, "Sn": 13}, "density_g_per_cm3": 6.736, "youngs_modulus_gpa": 110.05, "mean_coordination": 5.73, "mean_bond_length_angstrom": 2.124, "formation_energy_ev_per_atom": -1.774, "static_dielectric_constant": 15.261, "refractive_index": 2.162, "bulk_modulus_gpa": 105.372, "shear_modulus_gpa": 41.499, "electronic_dielectric_constant": 4.398, "hse06_gap_between_levels_at_gamma_ev": 2.28, "failures": [], "structure_from_the_learned_potential": {"cubic_cell_side_angstrom": 10.947, "positions_angstrom": {"In": [[5.976, 3.164, 6.205], [7.401, 6.5, 6.317], [2.723, 8.809, 10.388], [7.632, 1.075, 10.621], [7.229, 4.037, 3.321], [4.201, 0.761, 0.791], [3.59, 3.202, 3.654], [2.748, 6.835, 4.038], [2.855, 0.663, 8.044], [0.227, 3.477, 8.819], [8.029, 7.029, 2.729], [8.476, 9.599, 4.907], [1.849, 2.56, 0.627], [9.916, 4.421, 1.201], [10.43, 4.949, 4.656], [10.946, 7.042, 7.261], [9.303, 9.853, 1.733], [6.297, 0.725, 3.246], [8.977, 6.63, 10.124], [5.961, 10.853, 7.079], [5.673, 6.355, 9.153], [7.71, 3.847, 9.473], [0.439, 7.612, 1.968], [2.076, 10.91, 3.023]], "O": [[7.263, 1.524, 6.371], [8.404, 1.99, 8.956], [1.217, 4.061, 5.358], [7.689, 7.347, 8.343], [6.21, 2.666, 10.518], [9.524, 5.804, 6.352], [3.62, 5.179, 2.945], [4.247, 5.095, 10.771], [6.714, 8.775, 2.227], [2.05, 1.794, 4.055], [0.552, 1.854, 10.038], [6.869, 10.307, 9.445], [6.345, 0.283, 1.115], [5.779, 2.603, 3.843], [0.22, 2.988, 1.909], [4.382, 9.908, 10.793], [8.328, 0.224, 3.286], [10.028, 8.515, 5.926], [1.116, 5.397, 8.161], [7.037, 4.699, 5.318], [9.524, 8.41, 3.128], [7.197, 5.597, 10.406], [9.855, 10.695, 8.819], [10.286, 2.566, 7.132], [0.82, 6.273, 3.481], [6.474, 5.692, 2.286], [10.197, 7.888, 9.012], [1.765, 10.242, 9.273], [4.038, 3.647, 5.642], [2.068, 7.112, 0.447], [3.965, 8.347, 5.056], [1.723, 0.294, 6.241], [10.891, 0.089, 2.949], [6.243, 10.294, 4.884], [1.597, 8.423, 6.919], [10.114, 0.246, 5.682], [8.36, 2.879, 1.876], [10.045, 2.756, 4.471], [6.14, 4.213, 8.139], [1.274, 4.351, 10.668], [5.39, 6.939, 7.194], [3.404, 1.809, 9.975], [7.959, 10.057, 7.03], [9.474, 0.623, 0.605], [9.772, 6.495, 1.084], [4.19, 9.872, 7.559], [4.816, 1.69, 7.661], [0.128, 9.229, 0.627], [7.184, 7.789, 4.644], [4.081, 7.733, 2.528], [9.013, 5.181, 3.181], [3.569, 4.55, 8.515], [4.335, 10.659, 2.908], [1.537, 9.041, 3.862], [3.31, 7.326, 8.962], [1.999, 0.355, 0.954], [1.901, 2.605, 7.468], [3.654, 2.535, 1.693], [2.801, 6.275, 6.07], [9.641, 4.498, 9.957], [8.238, 8.716, 10.918], [5.353, 7.461, 10.942]], "Sn": [[2.446, 5.705, 9.885], [4.744, 3.066, 9.227], [6.233, 9.236, 0.265], [2.59, 4.433, 6.768], [8.541, 9.159, 8.785], [9.026, 1.025, 7.277], [0.671, 9.658, 5.619], [5.294, 8.88, 3.725], [9.811, 1.718, 2.777], [0.72, 2.048, 5.643], [3.628, 7.959, 6.996], [4.707, 6.113, 1.49], [0.261, 10.91, 10.434]]}}, "structure_relaxed_by_dft": {"cubic_cell_side_angstrom": 10.926, "positions_angstrom": {"In": [[5.964, 3.151, 6.189], [7.36, 6.475, 6.304], [2.698, 8.813, 10.404], [7.631, 1.094, 10.622], [7.219, 4.014, 3.297], [4.215, 0.772, 0.788], [3.576, 3.208, 3.651], [2.732, 6.832, 4.031], [2.853, 0.665, 8.025], [0.22, 3.471, 8.798], [8.011, 7.007, 2.715], [8.458, 9.576, 4.893], [1.855, 2.559, 0.626], [9.932, 4.419, 1.2], [10.395, 4.926, 4.652], [10.922, 7.026, 7.234], [9.279, 9.814, 1.721], [6.285, 0.723, 3.25], [8.968, 6.617, 10.105], [5.956, 10.828, 7.081], [5.662, 6.348, 9.135], [7.697, 3.847, 9.461], [0.447, 7.602, 1.988], [2.094, 10.875, 3.007]], "O": [[7.258, 1.518, 6.359], [8.398, 1.994, 8.943], [1.214, 4.042, 5.337], [7.665, 7.333, 8.323], [6.19, 2.665, 10.498], [9.487, 5.785, 6.344], [3.592, 5.175, 2.934], [4.233, 5.08, 10.75], [6.709, 8.758, 2.214], [2.063, 1.779, 4.048], [0.543, 1.865, 10.028], [6.856, 10.295, 9.421], [6.344, 0.282, 1.117], [5.765, 2.598, 3.845], [0.23, 2.965, 1.91], [4.374, 9.898, 10.767], [8.314, 0.214, 3.27], [10.007, 8.48, 5.892], [1.101, 5.387, 8.151], [7.018, 4.686, 5.293], [9.507, 8.385, 3.135], [7.184, 5.591, 10.396], [9.84, 10.678, 8.797], [10.272, 2.56, 7.108], [0.803, 6.232, 3.483], [6.447, 5.674, 2.287], [10.179, 7.878, 8.984], [1.76, 10.228, 9.244], [4.034, 3.665, 5.631], [2.076, 7.096, 0.48], [3.948, 8.345, 5.055], [1.716, 0.284, 6.221], [10.886, 0.064, 2.973], [6.236, 10.278, 4.887], [1.582, 8.425, 6.903], [10.087, 0.235, 5.673], [8.346, 2.855, 1.841], [10.019, 2.737, 4.455], [6.136, 4.222, 8.118], [1.267, 4.358, 10.673], [5.366, 6.944, 7.181], [3.398, 1.814, 9.958], [7.947, 10.024, 7.014], [9.474, 0.618, 0.611], [9.766, 6.492, 1.083], [4.179, 9.865, 7.545], [4.817, 1.697, 7.646], [0.142, 9.206, 0.619], [7.142, 7.766, 4.624], [4.084, 7.729, 2.524], [8.992, 5.161, 3.161], [3.562, 4.562, 8.496], [4.335, 10.629, 2.905], [1.533, 8.98, 3.821], [3.274, 7.337, 8.958], [2.006, 0.341, 0.943], [1.907, 2.597, 7.459], [3.658, 2.534, 1.696], [2.765, 6.274, 6.062], [9.629, 4.495, 9.941], [8.229, 8.707, 10.897], [5.344, 7.45, 10.919]], "Sn": [[2.435, 5.705, 9.873], [4.73, 3.076, 9.207], [6.22, 9.225, 0.259], [2.574, 4.43, 6.752], [8.528, 9.14, 8.765], [9.011, 1.023, 7.263], [0.665, 9.632, 5.576], [5.299, 8.852, 3.734], [9.797, 1.694, 2.762], [0.721, 2.033, 5.621], [3.603, 7.955, 6.99], [4.686, 6.106, 1.485], [0.263, 10.895, 10.407]]}}, "run_times": ["melt and quench on the learned potential PET-MAD-S 1.6, 2 runs (99 atoms): 5,874 to 6,115 s each on 4 vCPUs (Intel Xeon).", "melt and quench on the learned potential PET-MAD-S 1.6, 4 runs (99 atoms): 2,644 to 5,347 s each on 16 vCPUs (AMD EPYC, Intel Xeon).", "r²SCAN response to a field in our DFT code, 4 runs (99 atoms): 29 to 36 s each on one H100."]}